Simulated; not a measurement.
{"formula": "La2(CN2)NI", "space_group": "Cmmm", "property": "band gap", "method": {"name": "HSE06, without phonons or spin–orbit coupling, but for the values that name the coupling", "program": "dft", "known_error": "In our tests on 150 semiconductors to which it gave 1 to 4 eV, HSE06 missed the measured gap by 0.3 eV on average, and was up to about 1 eV too narrow in ionic ones."}, "notes": ["HSE06's band edges were sought on its k-mesh, at points where the ground state's bands lie at or near their edges, and where its own levels pointed to a narrower gap. So a place that symmetry doesn't fix is usually taken from those bands, and is only rough.", "The change that spin–orbit coupling makes to the gap is from HSE06 made self-consistent with it.", "Coordinates of k are in the reciprocal axes of the conventional cell."], "values": {"band_gap_eV": 2.5, "gap_type": "indirect", "valence_top_at": "zone-boundary point k = (0, 0, 0.5)", "conduction_bottom_at": "zone-boundary point k = (0, 1, 0)", "least_direct_gap_eV": 3.12, "least_direct_gap_at": "near k = (0, 0, 0.39)", "band_gap_with_spin_orbit_eV": 2.5, "least_direct_gap_with_spin_orbit_eV": 3.11}, "structure": {"cell": {"a": 9.835, "b": 13.999, "c": 4.022}, "sites": [["La", "4g", 0.2233, 0, 0], ["La", "4j", 0, 0.3662, 0.5], ["C", "4e", 0.25, 0.25, 0], ["N", "4h", 0.3494, 0, 0.5], ["N", "8p", 0.1756, 0.3209, 0], ["I", "4j", 0, 0.1293, 0.5]], "relaxed_in": "r²SCAN", "starting_structure": "a calculated one, made by putting other elements into a structure from the Materials Project or the Crystallography Open Database and relaxing it with the learned potential PET-OMat"}, "ground_state": {"method": "r²SCAN", "program": "dft", "energy_above_hull_meV_per_atom": 0, "band_gap_eV": 1.89, "band_gap_with_spin_orbit_eV": 1.89, "magnetic_order": "none"}, "run_times": {"this_property": ["HSE06 single point with band energies, 2 runs (14 atoms): 13 s (54 k-points, bands at 6 k-points) and 17 s (16 k-points, bands at 1 k-point) on 16 vCPUs.", "HSE06+SOC single point with band energies (14 atoms, 16 k-points, bands at 1 k-point): 43 s on 16 vCPUs (AMD EPYC).", "Together these used 19 vCPU-minutes."]}}